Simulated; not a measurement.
{"formula": "Ca3Al2N4", "space_group": "C2/c", "property": "shifts of the vibrations at Γ with pressure", "method": {"name": "harmonic modes at Γ, from force constants by perturbation theory in r²SCAN, in cells with 2% less and more volume, with the shape and atoms relaxed", "program": "The DFT code, with our own scripts for the modes and their slopes", "known_error": "In our tests on 14 insulators without moments, half of 62 measured slopes, all under 10 cm⁻¹ per GPa, were met within 0.4, and nine in ten within 1.1."}, "notes": ["A Grüneisen parameter is −d ln ν/d ln V, and a slope is that times the frequency over the bulk modulus, both at zero pressure and 0 K.", "In our tests, two codes' Grüneisen parameters differed by up to 0.15 for lines above 170 cm⁻¹, and mostly by up to 0.4 for those from 90 to 150, and none under 90 was compared. For a line near 90 cm⁻¹ that pressure softens fast, they were −5.9 and −4.4.", "Polar modes are taken at their transverse frequencies.", "The cell's angles change too, so the axes' changes needn't add up to the volume's.", "The remaining notes are on the crystal's structure and ground state.", "The gap in r²SCAN is typically 20 to 30% too narrow, by our tests."], "structure": {"cell": {"a": 10.553, "b": 8.23, "c": 5.495, "beta": 92.14}, "sites": [["Ca", "4e", 0, 0.1014, 0.25], ["Ca", "8f", 0.1157, 0.362, 0.546], ["Al", "8f", 0.2047, 0.1187, 0.912], ["N", "8f", 0.1221, 0.319, 0.0194], ["N", "8f", 0.1632, 0.0734, 0.5817]], "relaxed_in": "r²SCAN", "starting_structure": "a measured one from the Crystallography Open Database"}, "values": {"highest_mode_slope_cm-1_per_GPa": 7.0, "highest_mode_gruneisen_parameter": 1.11, "least_gruneisen_parameter_of_modes_from_50_cm-1": 0.57, "modes": [{"frequency_cm-1": 127, "symmetry": "Ag", "allowed_in": "Raman", "gruneisen_parameter": 2.1, "slope_cm-1_per_GPa": 2.2, "kinetic_energy_and_motion": "Ca 97%"}, {"frequency_cm-1": 135, "symmetry": "Bu", "allowed_in": "infrared", "gruneisen_parameter": 2.5, "slope_cm-1_per_GPa": 2.8, "kinetic_energy_and_motion": "Ca 79%"}, {"frequency_cm-1": 144, "symmetry": "Bg", "allowed_in": "Raman", "gruneisen_parameter": 2.1, "slope_cm-1_per_GPa": 2.5, "kinetic_energy_and_motion": "Ca 94%"}, {"frequency_cm-1": 145, "symmetry": "Au", "allowed_in": "infrared", "gruneisen_parameter": 2.3, "slope_cm-1_per_GPa": 2.8, "kinetic_energy_and_motion": "Ca 96%"}, {"frequency_cm-1": 157, "symmetry": "Ag", "allowed_in": "Raman", "gruneisen_parameter": 2.2, "slope_cm-1_per_GPa": 2.8, "kinetic_energy_and_motion": "Ca 72%, Al 17%"}, {"frequency_cm-1": 163, "symmetry": "Bu", "allowed_in": "infrared", "gruneisen_parameter": 2.2, "slope_cm-1_per_GPa": 3.0, "kinetic_energy_and_motion": "Ca 80%"}, {"frequency_cm-1": 182, "symmetry": "Bg", "allowed_in": "Raman", "gruneisen_parameter": 2.47, "slope_cm-1_per_GPa": 3.8, "kinetic_energy_and_motion": "Ca 94%"}, {"frequency_cm-1": 184, "symmetry": "Au", "allowed_in": "infrared", "gruneisen_parameter": 2.06, "slope_cm-1_per_GPa": 3.1, "kinetic_energy_and_motion": "Ca 85%"}, {"frequency_cm-1": 201, "symmetry": "Bu", "allowed_in": "infrared", "gruneisen_parameter": 2.07, "slope_cm-1_per_GPa": 3.5, "kinetic_energy_and_motion": "Ca 75%"}, {"frequency_cm-1": 217, "symmetry": "Bg", "allowed_in": "Raman", "gruneisen_parameter": 1.99, "slope_cm-1_per_GPa": 3.6, "kinetic_energy_and_motion": "Ca 85%"}, {"frequency_cm-1": 239, "symmetry": "Au", "allowed_in": "infrared", "gruneisen_parameter": 0.87, "slope_cm-1_per_GPa": 1.7, "kinetic_energy_and_motion": "Ca 71%, Al 20%"}, {"frequency_cm-1": 244, "symmetry": "Ag", "allowed_in": "Raman", "gruneisen_parameter": 1.03, "slope_cm-1_per_GPa": 2.1, "kinetic_energy_and_motion": "Ca 40%, Al 33%, N 27%"}, {"frequency_cm-1": 244, "symmetry": "Bu", "allowed_in": "infrared", "gruneisen_parameter": 1.35, "slope_cm-1_per_GPa": 2.7, "kinetic_energy_and_motion": "Ca 48%, N 36%, Al 16%"}, {"frequency_cm-1": 255, "symmetry": "Bg", "allowed_in": "Raman", "gruneisen_parameter": 1.28, "slope_cm-1_per_GPa": 2.7, "kinetic_energy_and_motion": "Ca 82%"}, {"frequency_cm-1": 257, "symmetry": "Au", "allowed_in": "infrared", "gruneisen_parameter": 2.15, "slope_cm-1_per_GPa": 4.6, "kinetic_energy_and_motion": "Ca 49%, N 29%, Al 23%"}, {"frequency_cm-1": 261, "symmetry": "Ag", "allowed_in": "Raman", "gruneisen_parameter": 1.27, "slope_cm-1_per_GPa": 2.8, "kinetic_energy_and_motion": "Ca 94%"}, {"frequency_cm-1": 271, "symmetry": "Bg", "allowed_in": "Raman", "gruneisen_parameter": 1.03, "slope_cm-1_per_GPa": 2.3, "kinetic_energy_and_motion": "Ca 81%"}, {"frequency_cm-1": 274, "symmetry": "Bg", "allowed_in": "Raman", "gruneisen_parameter": 0.95, "slope_cm-1_per_GPa": 2.2, "kinetic_energy_and_motion": "N 73%, Ca 26%"}, {"frequency_cm-1": 277, "symmetry": "Ag", "allowed_in": "Raman", "gruneisen_parameter": 1.67, "slope_cm-1_per_GPa": 3.9, "kinetic_energy_and_motion": "Ca 41%, N 33%, Al 26%"}, {"frequency_cm-1": 286, "symmetry": "Au", "allowed_in": "infrared", "gruneisen_parameter": 0.91, "slope_cm-1_per_GPa": 2.2, "kinetic_energy_and_motion": "N 61%, Al 28%"}, {"frequency_cm-1": 313, "symmetry": "Bu", "allowed_in": "infrared", "gruneisen_parameter": 2.13, "slope_cm-1_per_GPa": 5.5, "kinetic_energy_and_motion": "Ca 62%, N 33%"}, {"frequency_cm-1": 323, "symmetry": "Ag", "allowed_in": "Raman", "gruneisen_parameter": 1.38, "slope_cm-1_per_GPa": 3.7, "kinetic_energy_and_motion": "N 52%, Ca 35%"}, {"frequency_cm-1": 325, "symmetry": "Bu", "allowed_in": "infrared", "gruneisen_parameter": 1.67, "slope_cm-1_per_GPa": 4.5, "kinetic_energy_and_motion": "N 47%, Ca 36%, Al 16%"}, {"frequency_cm-1": 336, "symmetry": "Ag", "allowed_in": "Raman", "gruneisen_parameter": 0.83, "slope_cm-1_per_GPa": 2.3, "kinetic_energy_and_motion": "N 72%, Al 16%"}, {"frequency_cm-1": 349, "symmetry": "Au", "allowed_in": "infrared", "gruneisen_parameter": 1.4, "slope_cm-1_per_GPa": 4.1, "kinetic_energy_and_motion": "N 45%, Al 30%, Ca 25%"}, {"frequency_cm-1": 354, "symmetry": "Bg", "allowed_in": "Raman", "gruneisen_parameter": 0.88, "slope_cm-1_per_GPa": 2.6, "kinetic_energy_and_motion": "Al 50%, N 41%"}, {"frequency_cm-1": 387, "symmetry": "Bu", "allowed_in": "infrared", "gruneisen_parameter": 0.96, "slope_cm-1_per_GPa": 3.1, "kinetic_energy_and_motion": "N 83%"}, {"frequency_cm-1": 388, "symmetry": "Au", "allowed_in": "infrared", "gruneisen_parameter": 0.96, "slope_cm-1_per_GPa": 3.1, "kinetic_energy_and_motion": "N 94%"}, {"frequency_cm-1": 405, "symmetry": "Bg", "allowed_in": "Raman", "gruneisen_parameter": 1.06, "slope_cm-1_per_GPa": 3.6, "kinetic_energy_and_motion": "N 96%"}, {"frequency_cm-1": 421, "symmetry": "Bg", "allowed_in": "Raman", "gruneisen_parameter": 0.69, "slope_cm-1_per_GPa": 2.4, "kinetic_energy_and_motion": "Al 54%, N 29%, Ca 17%"}, {"frequency_cm-1": 450, "symmetry": "Ag", "allowed_in": "Raman", "gruneisen_parameter": 0.78, "slope_cm-1_per_GPa": 2.9, "kinetic_energy_and_motion": "Al 54%, N 41%"}, {"frequency_cm-1": 453, "symmetry": "Bu", "allowed_in": "infrared", "gruneisen_parameter": 0.57, "slope_cm-1_per_GPa": 2.1, "kinetic_energy_and_motion": "N 62%, Al 34%"}, {"frequency_cm-1": 460, "symmetry": "Ag", "allowed_in": "Raman", "gruneisen_parameter": 0.95, "slope_cm-1_per_GPa": 3.6, "kinetic_energy_and_motion": "N 63%, Al 37%"}, {"frequency_cm-1": 480, "symmetry": "Bg", "allowed_in": "Raman", "gruneisen_parameter": 1.28, "slope_cm-1_per_GPa": 5.1, "kinetic_energy_and_motion": "N 71%, Al 27%; stretches Al–N"}, {"frequency_cm-1": 487, "symmetry": "Bg", "allowed_in": "Raman", "gruneisen_parameter": 0.7, "slope_cm-1_per_GPa": 2.8, "kinetic_energy_and_motion": "Al 70%, N 26%"}, {"frequency_cm-1": 495, "symmetry": "Bu", "allowed_in": "infrared", "gruneisen_parameter": 1.33, "slope_cm-1_per_GPa": 5.5, "kinetic_energy_and_motion": "N 63%, Al 37%; stretches Al–N"}, {"frequency_cm-1": 496, "symmetry": "Au", "allowed_in": "infrared", "gruneisen_parameter": 0.68, "slope_cm-1_per_GPa": 2.8, "kinetic_energy_and_motion": "N 64%, Al 32%"}, {"frequency_cm-1": 512, "symmetry": "Au", "allowed_in": "infrared", "gruneisen_parameter": 1.0, "slope_cm-1_per_GPa": 4.2, "kinetic_energy_and_motion": "N 57%, Al 41%; stretches Al–N"}, {"frequency_cm-1": 524, "symmetry": "Ag", "allowed_in": "Raman", "gruneisen_parameter": 0.94, "slope_cm-1_per_GPa": 4.1, "kinetic_energy_and_motion": "N 82%, Al 17%"}, {"frequency_cm-1": 559, "symmetry": "Au", "allowed_in": "infrared", "gruneisen_parameter": 1.15, "slope_cm-1_per_GPa": 5.3, "kinetic_energy_and_motion": "Al 52%, N 47%; stretches Al–N"}, {"frequency_cm-1": 575, "symmetry": "Bu", "allowed_in": "infrared", "gruneisen_parameter": 0.8, "slope_cm-1_per_GPa": 3.8, "kinetic_energy_and_motion": "N 48%, Al 48%; stretches Al–N"}, {"frequency_cm-1": 579, "symmetry": "Bg", "allowed_in": "Raman", "gruneisen_parameter": 1.0, "slope_cm-1_per_GPa": 4.8, "kinetic_energy_and_motion": "N 59%, Al 40%; stretches Al–N"}, {"frequency_cm-1": 593, "symmetry": "Ag", "allowed_in": "Raman", "gruneisen_parameter": 0.97, "slope_cm-1_per_GPa": 4.8, "kinetic_energy_and_motion": "N 58%, Al 41%"}, {"frequency_cm-1": 615, "symmetry": "Bu", "allowed_in": "infrared", "gruneisen_parameter": 0.91, "slope_cm-1_per_GPa": 4.7, "kinetic_energy_and_motion": "N 65%, Al 31%; stretches Al–N"}, {"frequency_cm-1": 622, "symmetry": "Bg", "allowed_in": "Raman", "gruneisen_parameter": 1.03, "slope_cm-1_per_GPa": 5.3, "kinetic_energy_and_motion": "N 89%; stretches Al–N"}, {"frequency_cm-1": 638, "symmetry": "Ag", "allowed_in": "Raman", "gruneisen_parameter": 0.96, "slope_cm-1_per_GPa": 5.1, "kinetic_energy_and_motion": "N 77%, Al 22%; stretches Al–N"}, {"frequency_cm-1": 640, "symmetry": "Au", "allowed_in": "infrared", "gruneisen_parameter": 0.93, "slope_cm-1_per_GPa": 5.0, "kinetic_energy_and_motion": "N 63%, Al 34%; stretches Al–N"}, {"frequency_cm-1": 688, "symmetry": "Bu", "allowed_in": "infrared", "gruneisen_parameter": 1.35, "slope_cm-1_per_GPa": 7.7, "kinetic_energy_and_motion": "N 81%, Al 19%; stretches Al–N"}, {"frequency_cm-1": 694, "symmetry": "Ag", "allowed_in": "Raman", "gruneisen_parameter": 1.35, "slope_cm-1_per_GPa": 7.8, "kinetic_energy_and_motion": "N 80%, Al 20%; stretches Al–N"}, {"frequency_cm-1": 737, "symmetry": "Au", "allowed_in": "infrared", "gruneisen_parameter": 1.13, "slope_cm-1_per_GPa": 6.9, "kinetic_energy_and_motion": "N 95%; stretches Al–N"}, {"frequency_cm-1": 760, "symmetry": "Bg", "allowed_in": "Raman", "gruneisen_parameter": 1.11, "slope_cm-1_per_GPa": 7.0, "kinetic_energy_and_motion": "N 82%, Al 18%; stretches Al–N"}], "bulk_modulus_GPa": 120, "percent_change_of_axes_for_1_percent_of_volume": {"a": 0.29, "b": 0.34, "c": 0.38}}, "ground_state": {"method": "r²SCAN", "program": "dft", "energy_above_hull_meV_per_atom": 0, "magnetic_order": "none"}, "notes_on_the_results": {"notes": ["A separate calculation of its harmonic spectrum, by frozen waves, found no imaginary mode at its own wavevectors."]}, "run_times": {"this_property": ["r²SCAN relaxation in a fixed cell, 7 runs (18 atoms, 180 k-points): from 8 s (2 steps) to 19 s (5 steps) on 16 vCPUs (AMD EPYC), summing to 98 s.", "r²SCAN DFPT Γ-point phonons with their ground state, 3 runs (18 atoms, 72 k-points): 38 to 53 s each on 16 vCPUs (Intel Xeon), summing to 2.2 min.", "Together these used 62 vCPU-minutes."]}}